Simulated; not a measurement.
{"formula": "La12YSn3", "space_group": "P4/mmm", "property": "relaxed structure and formation energy", "method": {"name": "r²SCAN", "program": "dft", "known_error": "On alloys and other crystals with few anions or none in our tests, it missed measured formation enthalpies by 0.05 eV per atom and volumes by 1.5% on average. Its competing phases and elements may have used any of our builds. Put on one zero, their energies agreed within 0.13 meV per atom in nine of ten, but about one magnetic run in fifty ended in another state."}, "notes": ["A learned potential took the relaxation's first steps, and DFT finished it. No distortion of lower symmetry was looked for, except any that an order of spins or orbitals brings, so the crystal may be unstable against one.", "The hull is built from a list of measured and predicted phases of these elements, in the same method. Most of those were relaxed by a learned potential and then loosely by DFT, which in a few left the potential's cell as it was.", "In our tests the cohesive energies of 22 transition metals missed by 0.4 eV per atom on average, and a compound carries its elements' errors in proportion.", "The states at the Fermi level are averaged over about 0.1 eV.", "A label such as La1 counts that element's sites, in the structure's order.", "The formation energy is relative to double hcp La, hcp Y (ferromagnetic in r²SCAN, unlike the real metal; the moments lower that metal by about 40 meV per Y atom) and grey Sn.", "Our list of phases has no other structure of this formula, so none was compared.", "r²SCAN puts grey tin, the reference for Sn, about 0.1 eV per atom too far below white tin, the metal (against the real difference in Mehl et al., arXiv:2010.07168). So a metal's formation energy can be about 0.1 eV too high for each Sn atom, as our fit to measured intermetallics also finds, with a wide scatter. That changes its energy above the hull only where elemental Sn is a competing phase.", "r²SCAN can give a metal moments that are too large, or that the real one lacks, and can choose the wrong order."], "values": {"formation_energy_eV_per_atom": -0.394, "energy_above_hull_meV_per_atom": 29, "cohesive_energy_eV_per_atom": 4.21, "band_gap_eV": 0.0, "states_at_fermi_level_per_eV_per_atom": 1.19, "unenhanced_sommerfeld_coefficient_mJ_per_K2_per_mol_of_atoms": 2.81, "density_g_per_cm3": 6.58, "volume_Å3_per_atom": 33.32, "magnetic_order": "antiferromagnetic", "kind_of_order_is_decided_in_this_method": true, "net_moment_μB_per_formula_unit": 0.0, "dimensions_of_bonding": 3, "is_polar": false, "nearest_neighbours_Å": {"La–La": 3.57, "La–Sn": 3.57, "La–Y": 3.6}, "neighbours": {"La1": "4 Y at 3.60 Å and 8 La at 3.73 Å [cuboctahedron]", "La2, La3 and La5": "8 La at 3.57 to 3.60 Å and 4 Sn at 3.57 to 3.60 Å [cuboctahedron]", "La4": "8 La (2 at 3.59, 4 at 3.60 and 2 at 3.73 Å), 2 Sn at 3.60 Å and 2 Y at 3.73 Å [cuboctahedron]", "Y": "12 La (4 at 3.60 and 8 at 3.73 Å) [cuboctahedron]", "Sn1 and Sn2": "12 La at 3.57 to 3.60 Å [cuboctahedron]"}, "energy_above_that_mixture_meV_per_atom": 29}, "structure": {"cell": {"a": 5.088, "c": 20.6}, "sites": [["La", "1a", 0, 0, 0], ["La", "1b", 0, 0, 0.5], ["La", "2g", 0, 0, 0.2555], ["La", "4i", 0, 0.5, 0.1324], ["La", "4i", 0, 0.5, 0.3784], ["Y", "1c", 0.5, 0.5, 0], ["Sn", "1d", 0.5, 0.5, 0.5], ["Sn", "2h", 0.5, 0.5, 0.2561]], "relaxed_in": "r²SCAN", "before_relaxation": {"source": "a calculated one from the Alexandria database", "space_group": "P4/mmm", "cell": {"a": 5.063, "c": 20.508}, "sites": [["La", "1a", 0, 0, 0], ["La", "1b", 0, 0, 0.5], ["La", "2g", 0, 0, 0.2561], ["La", "4i", 0, 0.5, 0.1324], ["La", "4i", 0, 0.5, 0.3782], ["Y", "1c", 0.5, 0.5, 0], ["Sn", "1d", 0.5, 0.5, 0.5], ["Sn", "2h", 0.5, 0.5, 0.2554]]}}, "notes_on_the_results": {"notes": ["Its bands and formation energy have no values with spin–orbit coupling, since the further runs for that didn't find the crystal's magnetic state again. Those runs have no gap, with the coupling or without it."]}, "run_times": {"relaxation_and_ground_state": ["The learned potential PET-MAD, first guess at the structure, which DFT may not use (16 atoms): 12 s on 4 vCPUs (AMD EPYC).", "r²SCAN single point, 3 runs (16 atoms): from 17 s (64 k-points, light settings) to 55 s (64 k-points, spin-polarised, light settings) on 4 vCPUs (AMD EPYC), summing to 2.1 min.", "r²SCAN single point, 14 runs (spin-polarised): from 24 s (16 atoms, 100 k-points, light settings) to 8.6 min (16 atoms, 392 k-points) on 16 vCPUs, summing to 27 min.", "r²SCAN relaxation, 2 runs (spin-polarised, 4 steps): 55 s (16 atoms, 72 k-points) and 2.9 min (32 atoms, 64 k-points) on 16 vCPUs (AMD EPYC).", "r²SCAN single point with band energies (32 atoms, 196 k-points, bands at 46 k-points, spin-polarised): 5.9 min on 16 vCPUs (AMD EPYC).", "r²SCAN single point with density of states (32 atoms, 32 k-points, 256-point k-mesh for the density of states, spin-polarised): 4.5 min on 16 vCPUs (AMD EPYC).", "r²SCAN+SOC single point with density of states (32 atoms, 32 k-points, 256-point k-mesh for the density of states): 15 min on 16 vCPUs (AMD EPYC).", "Together these used 15 vCPU-hours."]}}